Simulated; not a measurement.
{"formula": "ThRh3", "space_group": "Pm-3m", "property": "relaxed structure and ground state", "method": {"name": "PBE0", "program": "dft", "in_general": "The crystal is relaxed with density functional theory in a plane-wave PAW code, using PBE0, a hybrid functional with a quarter of exact exchange, with spin. DFT starts from a learned potential's guess (PET-MAD or PET-OMat) where that lies near the starting structure, and from the starting structure too where the guess goes far. A few collinear magnetic orders are tried wherever a moment survives, and the relaxation keeps the starting symmetry unless such an order lowers it. All this is at 0 K, for perfectly ordered crystals, without zero-point energy, spin–orbit coupling, a Hubbard U or long-range dispersion forces. Here r²SCAN relaxes each crystal first and searches its magnetic orders. PBE0 then relaxes it again on a coarser k-mesh, and its energy is corrected to the usual mesh by the change that r²SCAN shows between the two. In HSE06, where we tested it, that leaves an error of about 2 meV per atom in an insulator, and up to 20 in a metal. Where both functionals give a crystal no moments and a gap of over 0.15 eV, and r²SCAN shows that the coarser mesh displaces its structure, that is corrected in the same way."}, "notes": ["Thorium has no stable isotope, so this crystal is radioactive.", "PBE0 began from r²SCAN's result, and ran on a coarser k-mesh. Its energy is corrected to the usual mesh by the change that r²SCAN shows between the two, which in a metal leaves it uncertain by 5 to 20 meV per atom."], "structure": {"cell": {"a": 4.088}, "sites": [["Th", "1a", 0, 0, 0], ["Rh", "3c", 0, 0.5, 0.5]], "relaxed_in": "PBE0", "starting_structure": "a measured one from the Crystallography Open Database", "before_relaxation": {"space_group": "Pm-3m", "cell": {"a": 4.146}, "sites": [["Th", "1a", 0, 0, 0], ["Rh", "3c", 0, 0.5, 0.5]]}}, "values": {"volume_Å3_per_atom": 17.08, "density_g_per_cm3": 13.15, "formation_energy_eV_per_atom": -0.946, "band_gap_eV": 0.0, "magnetic_order": "none"}, "measured": ["Measured at an unlisted temperature: a = 4.146 Å (Murabayashi and Kleykamp, Journal of the Less-Common Metals 39, 235, 1975; COD 1522560). The relaxed volume is 4.1% smaller."], "notes_on_the_results": {"notes": ["Relaxed ThRh₃: space group Pm-3m, 4 atoms in the primitive cell, 17.08 Å³ per atom, 13.15 g/cm³", "Neighbours: Th has 12 Rh at 2.89 Å [cuboctahedron]. Rh has 4 Th at 2.89 Å and 8 Rh at 2.89 Å [cuboctahedron].", "Formation energy: −0.946 eV per atom, from fcc Th (space group Fm-3m) and fcc Rh (space group Fm-3m).", "Magnetism: no moments. No lower state with moments came from a search in r²SCAN, or from a start with high spins in PBE0.", "r²SCAN had relaxed the crystal to 17.26 Å³ per atom.", "Band gap (PBE0): none, so it is a metal."]}, "run_times": {"this_calculation": ["r²SCAN single point, 12 runs: from 4 s (4 atoms, 432 k-points, light settings) to 34 s (8 atoms, 216 k-points, spin-polarised, light settings) on 4 vCPUs, summing to 1.9 min.", "r²SCAN relaxation, 3 runs (4 atoms): from 12 s (9×9×9 k-mesh, spin-polarised, 5 steps) to 14 s (3,456 k-points, 3 steps) on 4 vCPUs (AMD EPYC), summing to 38 s.", "PBE0 single point, 3 runs (4 atoms, 500 k-points): from 59 s to 5.0 min (spin-polarised) on 16 vCPUs, summing to 8.0 min.", "PBE0 relaxation (4 atoms, 500 k-points, 5 steps): 2.8 min on 16 vCPUs (Intel Xeon).", "Together these used 3.1 vCPU-hours."]}}